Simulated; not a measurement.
{"formula": "SrMgRu2Ge2", "space_group": "P4mm", "property": "Mössbauer parameters", "of": {"nucleus": "99Ru"}, "method": {"name": "r²SCAN", "program": "dft", "known_error": "In our tests its isomer shifts missed 11 measured ones by 0.06 mm/s on average, of a range of 1.9."}, "notes": ["The parameters are for atoms at rest. Velocities are for the γ ray of 89.4 keV. The coupling is eQVzz, for the excited level's tabulated quadrupole moment Q of +231 mb (Stone, IAEA, INDC(NDS)-0833, 2021).", "The isomer shift is against Ru metal, from the density at the nucleus by a straight line that is fitted to the measured shifts of 11 sites. Four of those are complex ions, which we calculated in salts of our own choice. We haven't compared this nucleus's calculated couplings with measured ones."], "structure": {"cell": {"a": 4.308, "c": 6.589}, "sites": [["Sr", "1a", 0, 0, 0], ["Mg", "1b", 0.5, 0.5, 0.3714], ["Ru", "2c", 0.5, 0, 0.645], ["Ge", "1a", 0, 0, 0.4774], ["Ge", "1b", 0.5, 0.5, 0.8409]], "relaxed_in": "r²SCAN", "starting_structure": "a calculated one from the Open Quantum Materials Database"}, "values": {"sites": {"Ru": {"isomer_shift_mm_per_s": -0.5, "quadrupole_coupling_mm_per_s": 0.49, "Vzz_1e21_V_per_m2": 6.35, "asymmetry": 0.36, "Vzz_axis": "along c"}}}, "ground_state": {"method": "r²SCAN", "program": "dft", "energy_above_hull_meV_per_atom": 53, "magnetic_order": "none"}, "notes_on_the_results": {"notes": ["By Löwdin's projections, Ru's d orbitals hold 7.64 electrons, and dxy + dx²−y² − (dxz + dyz)/2 − dz² is −0.25, with z along the axis of Vzz. These counts move charge from anions to cations, so they compare only between sites with like neighbours, and to about 0.03 electron. A positive imbalance makes Vzz more positive, but uneven p orbitals, which aren't counted, often outweigh it."]}, "run_times": {"this_property": ["r²SCAN single point with electric field gradients (6 atoms, 3,136 k-points): 11 s on 16 vCPUs (AMD EPYC).", "r²SCAN single point with electric field gradients (6 atoms, 1,536 k-points): 27 s on 4 vCPUs (Intel Xeon).", "r²SCAN single point (6 atoms, 720 k-points): 23 s on 4 vCPUs (AMD EPYC).", "Together these used 6.3 vCPU-minutes."]}}